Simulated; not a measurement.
{"formula": "Lu2NBr3", "space_group": "C2/m", "property": "spin–orbit splittings at the band edges", "method": {"name": "r²SCAN with spin–orbit coupling", "program": "dft", "known_error": "In our tests on 11 semiconductors with no atom heavier than tellurium, r²SCAN's split-off energies were typically 5% under the measured ones (in Carrier and Wei, arXiv:cond-mat/0403409), while its gaps are usually too narrow, and its spin splittings have had only one test against measurement (Sakano et al., arXiv:1205.3005)."}, "notes": ["The bands, and so the gap, were made self-consistent with spin–orbit coupling, with no atom moved.", "The crystal has an inversion, which with time reversal keeps every level twofold, so no band's spins are split.", "Coordinates of k are in the reciprocal axes of the conventional cell.", "The remaining notes are on the crystal's structure and ground state.", "The gap of a halide in r²SCAN+rVV10 is typically 25 to 35% too narrow, by our tests."], "values": {"r²SCAN_gap_without_the_coupling_eV": 2.15, "r²SCAN_gap_with_the_coupling_eV": 2.13, "valence_top_at": "near k = (0, 0.5, 0.5)", "conduction_bottom_at": "zone-boundary point k = (1, 0, 0)", "valence_spin_splitting_meV": 0, "valence_spin_splitting_coefficient_α_eV_Å": 0, "conduction_spin_splitting_meV": 0, "conduction_spin_splitting_coefficient_α_eV_Å": 0}, "structure": {"cell": {"a": 16.937, "b": 3.746, "c": 10.963, "beta": 122.76}, "sites": [["Lu", "4i", 0.0779, 0, 0.4576], ["Lu", "4i", 0.366, 0, 0.2148], ["N", "4i", 0.0746, 0, 0.6544], ["Br", "4i", 0.1649, 0, 0.015], ["Br", "4i", 0.2781, 0, 0.3838], ["Br", "4i", 0.454, 0, 0.7577]], "relaxed_in": "r²SCAN+rVV10", "starting_structure": "a calculated one from the Alexandria database"}, "ground_state": {"method": "r²SCAN+rVV10", "program": "dft", "energy_above_hull_meV_per_atom": 46, "magnetic_order": "none"}, "notes_on_the_results": {"notes": ["Without the coupling, neither edge is a threefold level that lies clear of the other bands, so no split-off energy is given."]}, "run_times": {"this_property": ["r²SCAN single point, 2 runs (12 atoms): 9 s (36 k-points) and 21 s (144 k-points) on 4 vCPUs (Intel Xeon).", "r²SCAN single point with band energies (12 atoms, 36 k-points, bands at 61 k-points): 9 s on 16 vCPUs (Intel Xeon).", "r²SCAN single point with band energies, 2 runs (12 atoms, 36 k-points): 11 s (bands at 11 k-points) and 16 s (bands at 32 k-points) on 4 vCPUs (Intel Xeon).", "r²SCAN+SOC single point with band energies (12 atoms, 36 k-points, with a search for the band edges over many further k-points): 26 s on 16 vCPUs (Intel Xeon).", "Together these used 13 vCPU-minutes."]}}